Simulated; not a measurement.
{"formula": "Tl2Mn2NpSe4", "space_group": "C2/m", "property": "magnetic ground state among collinear orders", "method": {"name": "r²SCAN+rVV10", "program": "dft", "known_error": "On compounds of Ce, Yb and the actinides in our tests, it told rightly whether a magnet has a net moment or is an antiferromagnet in 29 of 41, and gave moments to 30 of 43 that have no magnetic order."}, "notes": ["The moments are spins alone, and a site's is that within a sphere whose radius is about 0.4 of its atom's shortest bond.", "A label such as Se2 counts that element's sites, in the structure's order.", "The values with spin–orbit coupling rest on a further run, with no atom moved and the spins started along c. All the others leave it out. A small change in an actinide's spin doesn't show that the coupling matters little.", "A partly filled 5f shell has several states in r²SCAN, and a calculation can end in one that is up to 0.1 eV per atom above the lowest, with another gap and another ranking of the magnetic orders. In our tests, r²SCAN's volumes for metals with moments on uranium, plutonium or americium ran from 6% too small to 15% too large.", "The moments on neptunium are the spins alone, without the orbital moment, which opposes the spin and is usually as large or larger. The real moments on neptunium, and their order, may be quite different, and in many such metals they vanish.", "The fillings of the 5f orbitals in these states weren't compared, so some of the difference between them may not be a coupling of the spins.", "Plain r²SCAN's moments in the antiferromagnetic metals that we tested were about right where the measured ones are large, but 1 to 2 μB too high where those are about 2 μB or less. Plain r²SCAN also gives moments, small or large, to many metals that have no magnetic order.", "DFT can miss strong correlation in the 5f bands of neptunium, so the real states at the Fermi level may be quite different."], "caution": "Some of these results are doubtful; see the notes after them.", "structure": {"cell": {"a": 15.311, "b": 4.072, "c": 7.935, "beta": 107.5}, "sites": [["Tl", "4i", 0.129, 0, 0.5521], ["Mn", "4i", 0.3237, 0, 0.0238], ["Np", "2a", 0, 0, 0], ["Se", "4i", 0.202, 0, 0.1767], ["Se", "4i", 0.4783, 0, 0.2484]], "relaxed_in": "r²SCAN+rVV10", "starting_structure": "a calculated one from the Alexandria database"}, "values": {"magnetic_order": "antiferromagnetic", "kind_of_order_is_decided_in_this_method": true, "net_moment_μB_per_formula_unit": 0.0, "site_moments_μB": {"Mn": [3.95, -3.95], "Np": [3.73, -3.73], "Se2": [0.05, -0.05]}, "with_spin_orbit": {"sizes_of_spin_moments_μB": {"Mn": 3.95, "Np": 3.56}}, "without_it_on_the_same_k_points": {"sizes_of_spin_moments_μB": {"Mn": 3.95, "Np": 3.73}}, "list_of_orders": [{"order": "the ground state's order (spins opposed in all of the Mn–Mn pairs at 2.98 Å, all of the Mn–Np pairs at 3.43 Å and all at 7.67 Å)", "energy_meV_per_magnetic_atom": -185}, {"order": "spins opposed in all of the Mn–Mn pairs at 2.98 Å, all of the Mn–Np pairs at 3.43 Å and none at 7.67 Å", "energy_meV_per_magnetic_atom": -180}, {"order": "spins opposed in half of the Mn–Mn pairs at 2.98 Å, half of the Mn–Np pairs at 3.43 Å and half at 7.67 Å", "energy_meV_per_magnetic_atom": -102}, {"order": "Mn opposed to Np (spins opposed in none of the Mn–Mn pairs at 2.98 Å, all of the Mn–Np pairs at 3.43 Å and all at 7.67 Å)", "energy_meV_per_magnetic_atom": -84}, {"order": "parallel spins", "energy_meV_per_magnetic_atom": 0}]}, "ground_state": {"method": "r²SCAN+rVV10", "program": "dft", "energy_above_hull_meV_per_atom": 69}, "notes_on_the_results": {"notes": ["By their coarse meshes of k-points, the list's energies can be several meV off.", "Spins are opposed in all of the Mn–Mn pairs at 2.98 Å and in all of the Mn–Np pairs at 3.43 Å. The spins form alternating (100) layers, 2.1 to 2.6 Å apart.", "This is the lowest state found from 20 collinear starts. The list's distances and energies, per Mn or Np atom, are from rougher runs with fewer k-points, on one structure close to the final one. With the two compared states relaxed and with the full k-points, this state lies 143 meV per Mn or Np atom below parallel spins. The list leaves out further states, from −26 up."]}}